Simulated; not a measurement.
{"material": "A free film of polar orthorhombic (Pca2₁) HfO2 with (011) faces, 6 layers of cations thick, at its crystal's own lattice, bare", "series": ["A free film of polar orthorhombic (Pca2₁) HfO2 with (011) faces, at its crystal's own lattice, bare. What changes is the thickness.", "A free film of HfO2 with faces that come from the fluorite cube's {110}, 6 layers of cations thick, at its crystal's own lattice, bare. What changes is the phase and its face.", "A free film of a compound in the phase polar orthorhombic (Pca2₁) with (011) faces, 6 layers of cations thick, at its crystal's own lattice, bare. What changes is the compound.", "A free film of polar orthorhombic (Pca2₁) HfO2 with (011) faces, 6 layers of cations thick, at its crystal's own lattice. What changes is what cancels the polarisation's bound charge."], "method": "Plane-wave PAW DFT in VASP 6.6.1, with static nuclei and a 600 eV cutoff, on a neutral periodic film of Hf12O24 with 14 Å of vacuum and a dipole correction. It was cut from the crystal's r²SCAN+rVV10 structure (indexed on a cell of 5.225, 5.015 and 5.038 Å at 90.0°, 90.0° and 90.0°), with a face of 5.225 × 7.108 Å at 90.0°. Energies are on a 2×1 k-mesh that is shifted off Γ. Levels are on a 2×2 one with Γ, which can miss a band's edge, and so are HSE06's energies, as differences from r²SCAN+rVV10's. One-shot HSE06 is HSE06's energy and levels on r²SCAN+rVV10's orbitals, without self-consistency. There is no vibrational energy, substrate or electrode. The learned potential PET-MAD, with an electrostatic term of ours, relaxed 474 arrangements of a face on 1 cut between the layers of cations, with the inside held, and then 45 whole films. It also relaxed 5 starts made from the forms that like films take at another thickness or strain, in a smaller cell or in a like compound. With steps from PET-MAD, r²SCAN+rVV10 relaxed 5 structures, and this is the lowest that keeps the phase. The others ended +0.02, -2.42, -2.42 and -2.42 eV from it. One that only DFT keeps may have little or no barrier against leaving its phase. No larger cell was searched, and no other phase unless this film or a like one fell into it. Every atom was free, with no symmetry. The other functionals' values are single points on that structure and on its crystal's. By our own marks, a film keeps its phase if at most a twentieth of its middle layers' bonds break, as few are new, and as vectors they lie within 0.35 Å of the crystal's on average. A bond that moves by over 1.2 Å counts as broken.", "known_errors": ["r²SCAN+rVV10's bare surface energies, as means over Wulff shapes, against 17 measured on oxides, nearly all by calorimetry on powders: 28% off on average (our mark is 25%), and 7 are too large in size; the changes between them are 79% off (mark 50%), and 37 of 49 go the right way. This missed our marks. The measurements disagree too: monoclinic ZrO2 has 3.45 J/m² by its heat of solution (Radha et al., 2009), and 1.93 by that of adsorbing water (Drazin and Castro, 2015).", "r²SCAN+rVV10's shifts of the outer atoms, against 18 from diffraction on TiO2, Al2O3, MgO and ZnO: 64% off on average (our mark is 40%), and 12 are too large in size; 16 of 18 have the right sign. This missed our marks.", "The crystals' ionisation energies in HSE06, one-shot or self-consistent, against 9 from photoemission on oxides and GaN: 7% off on average (our mark is 10%), and 3 are too large in size; the changes between them are 71% off (mark 50%), and 24 of 27 go the right way. This missed our marks.", "A search with twice the effort, from another seed, found a lower form, by over 0.02 J/m², in 0 of 40 bare films that keep their phase. The largest gain was 0.00 J/m², or 0% of their mean surface energy.", "The records give the forms so found, but a film with no such start may have missed as much.", "In PBEsol, Quantum ESPRESSO's energies for each area differ from VASP's by 1.1% on average, in 82 of our bare films.", "On average over the 348 of our bare HfO2 films that had both, one-shot HSE06 differs from self-consistent HSE06 by 0.3% in the energy for each area, +0.05 eV (+0.6%) in the ionisation energy and +0.13 eV (+2.5%) in the gap.", "Another code, our DFT code, with its own PAW files, puts the polar, antipolar and tetragonal crystals' r²SCAN+rVV10 energies over the monoclinic's within 2.1 meV per cation of VASP's, and within 3.5%."], "doubts": ["Some of these results are doubtful; see the notes after them."], "thickness_at_the_crystal's_density_nm": 1.07, "r²SCAN+rVV10_phase": "Of the 53 bonds that its middle has as cut, it has broken 0, and it has made 0 new. As vectors they lie 0.23 Å from the crystal's. The coordination there is 6.5. So it keeps its phase. It is only metastable, as another film that was found lies 2.42 eV a cell (201 meV per cation) lower in r²SCAN+rVV10, at the same lattice. Of the 53 bonds that that one's middle has as cut, it has broken 7, and it has made 6 new. As vectors they lie 0.68 Å from the crystal's. The coordination there is 6.4. So it has left its phase, as it was cut. Of the compound's crystals that we calculated, each turned and strained to fit, the nearest to its middle is tetragonal (P4₂/nmc), with the atoms a root-mean-square 0.26 Å off, and the next is cubic P-43m (the rhombohedral R3m phase before any strain), at 0.32 Å. That is no close fit.", "energies": {"about": "The film's energy over that of its crystal, for the area of its two faces, so it's their mean.", "excess_energy_J_per_m2": {"r²SCAN+rVV10": 2.228, "r²SCAN": 1.962, "PBEsol": 1.839, "LDA": 2.09, "one-shot HSE06": 1.802, "HSE06": 1.795, "spread_as_percent_of_the_main_value": 19}, "the_compound's_usual_phase": "monoclinic (P2₁/c)", "the_film's_energy_over_that_phase's_crystal_meV_per_cation": {"r²SCAN+rVV10": 905.5, "r²SCAN": 819.5, "PBEsol": 770.6, "LDA": 856.2, "one-shot HSE06": 768.1, "HSE06": 766.0}, "its_own_crystal's_part_of_that_meV_per_cation": {"r²SCAN+rVV10": 44.8, "r²SCAN": 61.7, "PBEsol": 60.0, "LDA": 48.6, "one-shot HSE06": 71.9, "HSE06": 72.4}}, "r²SCAN+rVV10_stress": {"about": "The film's stress beyond its crystal's, as the mean of its two faces. It's positive where a face would shrink, and x is along the cell's first axis.", "excess_stress_N_per_m": {"xx": -1.73, "yy": 4.02, "xy": 1.64}}, "r²SCAN+rVV10_polarisation": {"the_crystal's_bound_charge_by_formal_charges": "0.91 e on each face of the cell (39 μC/cm²), positive on the bottom", "cations'_mean_shift_against_the_anions_along_x_y_and_the_normal_A": {"in_the_crystal": [0.0, 0.204, -0.203], "in_the_film's_middle": [-0.028, 0.226, -0.074]}, "about_that_shift": "The film's is the crystal's, plus the mean change in each middle cation's offset from the centre of the 8 anions that are its nearest in the unstrained crystal.", "that_shift_in_the_middle_along_the_crystal's_as_percent_of_it": 74}, "levels_eV": {"the_top's_vacuum_over_the_bottom's": {"r²SCAN+rVV10": 1.31, "r²SCAN": 1.31, "PBEsol": 1.19, "LDA": 1.17, "HSE06": 1.4}, "about_the_edges": "Against the vacuum beside each face. The film's own edges are its last filled and first empty levels, wherever in the film they lie. The crystal's edges are those of the bulk, placed by the mean potential at the middle layers' cations, so they leave out surface states and confinement.", "the_film's_own_edges": {"r²SCAN+rVV10": {"top": {"ionisation_energy": 6.32, "electron_affinity": 2.95}, "bottom": {"ionisation_energy": 5.01, "electron_affinity": 1.63}, "gap": 3.37}, "one-shot HSE06": {"top": {"ionisation_energy": 7.07, "electron_affinity": 2.73}, "bottom": {"ionisation_energy": 5.76, "electron_affinity": 1.42}, "gap": 4.34}, "HSE06": {"top": {"ionisation_energy": 7.01, "electron_affinity": 2.87}, "bottom": {"ionisation_energy": 5.61, "electron_affinity": 1.47}, "gap": 4.14}}, "the_crystal's_edges": {"r²SCAN+rVV10": {"top": {"ionisation_energy": 7.33, "electron_affinity": 2.32}, "bottom": {"ionisation_energy": 6.02, "electron_affinity": 1.01}, "gap": 5.01}, "one-shot HSE06": {"top": {"ionisation_energy": 8.09, "electron_affinity": 1.81}, "bottom": {"ionisation_energy": 6.77, "electron_affinity": 0.5}, "gap": 6.27}, "HSE06": {"top": {"ionisation_energy": 8.09, "electron_affinity": 1.91}, "bottom": {"ionisation_energy": 6.69, "electron_affinity": 0.51}, "gap": 6.18}}}, "r²SCAN+rVV10_structure": {"about": "Coordinations are Hoppe's effective ones, with their weighted bond lengths. An anion's charge is Bader's, with its hydrogens'. A face's anions are those down to 1.2 Å under its outer layer of cations.", "space_group_within_0.05_A": "P1", "its_cut_leaves_two_like_faces": false, "the_crystal": {"coordination": 6.8, "bond_A": 2.131, "bader_charge_e": 2.66, "anions": ["4 O on 3 cations at 2.10 Å, -1.32 e", "4 O on 4 cations at 2.17 Å, -1.34 e"]}, "layers_of_cations_from_the_top": {"coordination": [5.3, 6.3, 6.7, 6.4, 6.2, 4.6], "bond_A": [2.078, 2.12, 2.124, 2.11, 2.111, 2.031], "bader_charge_e": [2.61, 2.64, 2.66, 2.65, 2.64, 2.56]}, "spacings_between_them_A": [1.481, 1.979, 1.678, 1.836, 1.708], "their_changes_from_the_crystal's_percent": [-16.7, 11.4, -5.6, 3.3, -3.9], "each_face's_anions_and_any_foreign_ones_inside": {"top": ["2 O on 2 cations at 2.00 Å, -1.24 e", "3 O on 3 cations at 2.10 Å, -1.31 e"], "bottom": ["2 O on 2 cations at 2.00 Å, -1.26 e", "2 O on 3 cations at 2.14 Å, -1.34 e"]}, "cell_A": [[5.225, 0.0, 0.0], [0.0, 7.108, 0.0], [0.0, 0.0, 24.2]], "fractional_positions": {"O": "0.4118 0.4844 0.7113; 0.2785 0.0028 0.6914; 0.8706 0.3732 0.6850; 0.7461 0.9560 0.6819; 0.1386 0.7175 0.6346; 0.2462 0.2582 0.6159; 0.6336 0.6481 0.6129; 0.7365 0.2060 0.6022; 0.3587 0.9680 0.5601; 0.8742 0.8928 0.5437; 0.2730 0.5065 0.5396; 0.7756 0.4631 0.5303; 0.1769 0.2181 0.4767; 0.6545 0.1433 0.4738; 0.2510 0.7672 0.4649; 0.7494 0.7157 0.4538; 0.3734 0.4810 0.4166; 0.8810 0.3780 0.3980; 0.7610 0.9837 0.3862; 0.2644 0.9937 0.3811; 0.1859 0.6738 0.3290; 0.5553 0.3216 0.3214; 0.7138 0.7062 0.3173; 0.0178 0.1770 0.2887", "Hf": "0.4622 0.7401 0.6810; 0.5315 0.2341 0.6792; 0.0256 0.9966 0.6249; 0.9639 0.4725 0.6129; 0.4702 0.2456 0.5415; 0.5384 0.7339 0.5328; 0.0428 0.5061 0.4684; 0.9742 0.9778 0.4672; 0.5039 0.2262 0.3983; 0.4766 0.7385 0.3856; 0.9878 0.9253 0.3236; 0.9008 0.4296 0.3192"}}, "notes_on_the_results": {"doubts": ["By formal charges, the crystal's polarisation and any moved ions leave over 11 μC/cm² on each face. So its energy and stress include those of the field and the changed polarisation throughout it, and aren't its faces' own.", "Any faces with which it leaves its phase are passed over, so its faces needn't be those that it has at other thicknesses.", "No barrier towards the lower film was calculated, so this one may only rest on a shoulder on the way there."]}, "run_times": ["a crystal's r²SCAN+rVV10 relaxation in VASP, with steps from PET-MAD, 6 runs (12 atoms): 264 to 519 s each on 8 vCPUs (AMD EPYC).", "a search of the faces with the learned potential PET-MAD, 2 runs (36 atoms): 221 to 431 s each on 16 vCPUs (Intel Xeon).", "a film's r²SCAN+rVV10 relaxation in VASP, with steps from PET-MAD, 6 runs (36 atoms): 341 to 2,187 s each on 16 vCPUs (AMD EPYC, Intel Xeon).", "relaxations with the learned potential PET-MAD (36 atoms): 71 s on 8 vCPUs (AMD EPYC).", "a film's single points in VASP, in r²SCAN+rVV10, r²SCAN, PBEsol and the LDA, with Bader's charges by critic2 (36 atoms): 369 s on 16 vCPUs (Intel Xeon).", "a film's one-shot HSE06 single point in VASP, after one in r²SCAN+rVV10 (36 atoms): 376 s on 16 vCPUs (AMD EPYC).", "a film's HSE06 single point in VASP, after one in r²SCAN+rVV10 (36 atoms): 1,989 s on 32 vCPUs (Intel Xeon).", "a crystal's single points in VASP, in r²SCAN+rVV10, r²SCAN, PBEsol and the LDA, with Bader's charges by critic2, 2 runs (12 atoms): 138 to 257 s each on 8 vCPUs (AMD EPYC, Intel Xeon).", "a crystal's one-shot HSE06 single point in VASP, after one in r²SCAN+rVV10, 3 runs (12 atoms): 124 to 135 s each on 8 vCPUs (AMD EPYC, Intel Xeon).", "a crystal's HSE06 single point in VASP, after one in r²SCAN+rVV10, 3 runs (12 atoms): 583 to 711 s each on 32 vCPUs (AMD EPYC).", "a crystal's r²SCAN+rVV10 relaxation in VASP, with steps from PET-MAD, 3 runs (12 to 24 atoms): 415 to 482 s each on 16 vCPUs (AMD EPYC).", "a crystal's single points in VASP, in r²SCAN+rVV10, r²SCAN, PBEsol and the LDA, with Bader's charges by critic2 (12 atoms): 176 s on 16 vCPUs (AMD EPYC)."]}